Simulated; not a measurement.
{"formula": "Ba2Ca12Ga7", "space_group": "P-6", "property": "orbital make-up of the electronic states", "method": {"name": "r²SCAN, with Löwdin's projections of the states", "program": "our DFT code", "known_error": "In our tests on 61 crystals, our DFT code and VASP agreed within 0.05 eV on a centre and 1 point on a share nine times in ten, but another choice of orbitals often changes a share by 10 to 60% of itself, and typically moves a centre by 0.1 eV, or by 0.3 for an early metal's d and 0.7 for a metal's p."}, "notes": ["Our DFT code projects the states on free atoms' orbitals, made orthogonal by Löwdin's method, and our own script averages over energy, so counts and shares are approximate.", "A shell's centre is the mean energy of the middle 80% of its filled states, over all its element's atoms, and its marks are the means around their 10% and 90% points. Its count includes its share of the bonds, so a formally empty shell has one too.", "Energies are from the Fermi level, and states are counted down to −17 eV. A shell may have gaps between its marks, so its centre is a mean and needn't be a level. Weight in a distant band can pull a mark far out, and the centre too.", "Densities of states are of both spins, and are converged to about 5%, except beside narrow peaks and in dips. Those at the Fermi level are averaged over about 0.1 eV, so beside a steep edge they take in its tail.", "The rest of the states lies in shells that aren't named, such as most elements' outer s, or in no orbital, as between the atoms. Most metals' empty p shells aren't projected on, so their neighbours' counts and shares take in part of that weight.", "The empty d shells of Ba and Ca are projected on for the shares, and not for the counts.", "The d shells of Ba and Ca are wide enough to take in part of the neighbours' states, so their weight at the Fermi level can be too high.", "These states are calculated without spin–orbit coupling, which would split Ba 5p."], "caution": "The crystal's structure or ground state is in some doubt; see the notes after the results.", "values": {"filled_shells": {"Ba 5p": {"electrons_per_atom": 6.0, "centre_eV": -14.12, "lower_mark_eV": -14.2, "upper_mark_eV": -14.0}, "Ga 4s": {"electrons_per_atom": 1.7, "centre_eV": -5.63, "lower_mark_eV": -6.2, "upper_mark_eV": -3.7}, "Ga 4p": {"electrons_per_atom": 3.5, "centre_eV": -0.89, "lower_mark_eV": -2.0, "upper_mark_eV": -0.2}}, "states_at_the_fermi_level_per_eV_per_atom": 0.57, "mean_states_per_eV_per_atom_in_ranges_from_the_fermi_level": {"−1.5 to 0 eV": 0.75, "−0.3 to 0 eV": 1.13, "0 to 0.3 eV": 0.51, "0 to 1.5 eV": 0.73}, "shares_at_the_fermi_level_percent": {"Ga 4p": 55, "Ca 3d": 31, "Ba 5d": 8, "Ga 4s": 1, "the rest": 6}, "states_at_the_fermi_level_per_eV_per_atom_of_its_element": {"Ba 5d": 0.46, "Ca 3d": 0.31, "Ga 4s": 0.01, "Ga 4p": 0.95}}, "structure": {"cell": {"a": 13.037, "c": 4.581}, "sites": [["Ba", "1a", 0, 0, 0], ["Ba", "1d", "1/3", "2/3", 0.5], ["Ca", "3j", 0.1007, 0.3991, 0], ["Ca", "3j", 0.392, 0.2154, 0], ["Ca", "3k", 0.0537, 0.779, 0.5], ["Ca", "3k", 0.5412, 0.1088, 0.5], ["Ga", "1e", "2/3", "1/3", 0], ["Ga", "3j", 0.0795, 0.6287, 0], ["Ga", "3k", 0.2556, 0.0438, 0.5]], "relaxed_in": "r²SCAN", "starting_structure": "a calculated one from the Alexandria database"}, "ground_state": {"method": "r²SCAN", "program": "our DFT code", "energy_above_hull_meV_per_atom": 50, "magnetic_order": "antiferromagnetic", "kind_of_order_is_decided_in_this_method": false}, "notes_on_the_results": {"notes": ["Within 1.5 eV of the Fermi level the density of states, per eV and atom and averaged over about 0.1 eV, is highest (1.40) at −0.30 eV. It stays above half of that from −0.78 to −0.03 eV. Within 1.5 eV of the Fermi level it is lowest (0.32) at −1.30 eV.", "The remaining notes are on the crystal's structure and ground state.", "The magnetic order is undecided, since the lowest states are too close to rank with confidence. DFT often gives a metal weak moments that the real one lacks, so this one's may not be real.", "Against the structure on which the magnetic orders were first compared, the lowest one's relaxation strains the crystal by up to 3.5% and shifts atoms by up to 0.06 Å."]}, "run_times": {"this_property": ["Our DFT code, r²SCAN single point with density of states, 2 runs (42 atoms, 72 k-points, 210-point k-mesh for the density of states, spin-polarised): 54 to 60 min each on 16 vCPUs (Intel Xeon).", "Of these, the runs added for the analysis of the shells (methods run: r²SCAN) used 16 vCPU-hours.", "Of these, the runs added for the analysis of the Fermi level (methods run: r²SCAN) used 15 vCPU-hours.", "A calculation may also rest on runs that weren't added for it."]}}